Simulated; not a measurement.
{"material": "amorphous Si₆₂Na₂₀Li₁₈ oxide", "nominal_atomic_percent": {"Li": 7.41, "Na": 8.23, "O": 58.85, "Si": 25.51}, "how_its_cells_were_made": "The learned potential PET-MAD-S 1.6 cooled 6 melts of about 102 atoms (starting temperature 3700 to 4500 K) at 100 to 120 K/ps, with its pressure corrected to DFT's, to 45% of their starting temperature, and then to 300 K in a few ps. VASP, in r²SCAN+rVV10 without spin, then relaxed each glass's atoms and volume at 0 K. Springs kept the hot anions from pairing. So fast a quench leaves more disorder than a real glass has, and the composition may really crystallise or unmix.", "cell": "Number 2 of 6. One cell's values scatter about the glass's.", "atoms_in_the_cell": {"Li": 7, "Na": 9, "O": 60, "Si": 26}, "structure": {"method": "A learned potential's quench, last relaxed in r²SCAN+rVV10 by our DFT code.", "cubic_cell_side_angstrom": 11.09, "positions_angstrom": {"Li": [[9.24, 6.82, 10.27], [5.29, 2.96, 8.48], [1.08, 6.4, 9.77], [3.71, 6.93, 0.24], [5.35, 0.13, 9.92], [4.56, 10.67, 6.72], [0.96, 0.08, 9.38]], "Na": [[2.98, 9.84, 4.31], [3.52, 9.15, 8.6], [5.6, 2.78, 0.44], [6.26, 8.34, 10.68], [10.82, 3.1, 8.33], [2.91, 4.93, 7.77], [0.68, 6.2, 1.5], [2.97, 1.69, 9.81], [4.89, 1.93, 4.47]], "O": [[6.28, 8.53, 2.2], [2.13, 7.17, 4.46], [9.54, 11.04, 5.02], [8.14, 3.36, 5.64], [5.35, 11.05, 2.61], [4.23, 0.86, 0.33], [7.09, 1.08, 5.17], [8.82, 1.55, 0.97], [10.79, 7.17, 3.5], [0.58, 5.32, 8.23], [0.13, 6.95, 6.12], [2.33, 7.59, 1.31], [3.17, 1.29, 2.84], [7.76, 4.0, 0.89], [3.97, 5.58, 3.52], [5.74, 2.74, 6.71], [3.97, 3.64, 9.59], [6.28, 1.76, 9.58], [10.78, 7.6, 11.01], [3.36, 0.58, 5.69], [5.71, 10.11, 8.27], [1.75, 4.04, 11.04], [8.69, 2.87, 9.75], [6.6, 5.98, 2.33], [10.38, 3.67, 0.46], [5.11, 3.29, 2.61], [10.61, 9.66, 9.33], [1.9, 2.51, 6.82], [8.16, 7.4, 3.83], [10.11, 9.39, 6.85], [2.52, 0.22, 8.22], [5.66, 7.49, 4.51], [3.06, 10.05, 1.93], [9.31, 5.34, 6.91], [8.09, 1.6, 7.55], [2.13, 4.65, 5.34], [1.22, 2.36, 4.21], [1.41, 9.72, 11.01], [9.18, 5.98, 1.85], [0.71, 0.31, 6.32], [4.06, 5.01, 0.84], [3.99, 8.86, 10.8], [7.38, 9.78, 6.11], [6.15, 7.71, 7.13], [9.47, 5.08, 4.25], [9.92, 10.14, 0.65], [2.91, 6.07, 9.84], [4.03, 6.28, 6.08], [7.68, 10.28, 3.5], [7.55, 6.49, 10.93], [10.8, 3.54, 5.91], [7.3, 10.48, 0.87], [0.97, 2.0, 1.55], [9.99, 7.29, 8.42], [8.06, 8.94, 8.52], [4.06, 8.94, 6.13], [2.48, 3.86, 2.54], [0.62, 1.84, 10.02], [0.57, 9.27, 4.82], [8.49, 0.28, 9.82]], "Si": [[7.18, 2.25, 6.33], [2.23, 0.84, 6.77], [1.96, 2.36, 2.77], [8.9, 3.04, 0.28], [10.8, 10.32, 5.74], [4.97, 7.66, 5.98], [1.26, 3.27, 5.54], [7.93, 10.81, 5.0], [2.73, 9.0, 0.71], [9.66, 8.88, 8.28], [7.7, 5.64, 1.15], [9.36, 6.42, 3.38], [8.7, 0.06, 0.32], [3.2, 4.66, 10.53], [3.07, 5.88, 4.81], [9.39, 4.32, 5.66], [10.62, 6.17, 7.42], [0.62, 7.64, 4.75], [6.77, 9.19, 7.52], [10.96, 9.17, 10.89], [3.95, 0.32, 1.78], [0.68, 2.82, 0.17], [4.04, 4.4, 2.38], [7.79, 1.61, 9.15], [6.63, 10.12, 2.31], [6.62, 7.33, 3.26]]}}, "density": {"method": "The volume that VASP's r²SCAN+rVV10 gave after the learned potential's quench.", "known_error": "It was 4% from the measured density (root mean square) in 45 oxide glasses and dense films.", "g_per_cm3": 2.37}, "thermal_conductivity": {"method": "Calculated by the harmonic theory of Allen and Feldman, in r²SCAN+rVV10 without spin, by our plane-wave PAW DFT code. That relaxed the cell's atoms again at its volume, to 0.003 eV/Å, and found its force constants by perturbation theory, at 500 eV and Γ. They were interpolated to 4×4×4 wavevectors, with the long-ranged forces of the Born charges. A mode's diffusivity sums its couplings to the others by the heat flux, and we gave that sum's delta function a Gaussian's standard deviation of 1.3 meV, which is four spacings of the lower half of the modes. The modes have Bose–Einstein statistics, and the structure is frozen at every temperature. Anharmonicity, the long free paths of sound waves, any electrons' heat and a film's interfaces are left out.", "known_error": "It usually reads low, and it failed its check on films. For about 55 bulk oxide glasses at room temperature, it gave a median 0.8 of the measured value, and 0.65 to 1.1 for eight in ten. About a quarter of those were measured as diffusivities, which we multiplied by our own heat capacities. For 19 oxide and nitride films the median was 0.8 too, but that range was 0.5 to 1.6, and it predicted the changes between one laboratory's films no better than assuming none. In–Zn and In–Ga–Zn oxides read 0.45 to 0.75, and no oxide of Hf or Zr could be checked. Other temperatures are nearly unchecked, and the cold values can be much lower still, as Si₃N₄'s was at 100 K.", "at_300_k_w_per_m_k": 0.868, "along_x_y_and_z_at_300_k_w_per_m_k": [0.883, 0.916, 0.805], "by_temperature_w_per_m_k": {"100 K": 0.452, "150 K": 0.617, "200 K": 0.729, "250 K": 0.809, "300 K": 0.868, "400 K": 0.949, "500 K": 0.999, "600 K": 1.03}}, "dielectric_response": {"method": "Perturbation theory in r²SCAN+rVV10 by our DFT code, on a shifted 2×2×2 mesh, with the ions' part from the harmonic modes at Γ. One soft mode can dominate that part in a cell.", "known_error": "These weren't themselves checked against measurements. In 356 oxide cells both constants were a median 2% above those of a method in VASP, whose static constant erred by about 25% against measured oxides. That one was 1.6 to 1.8 times too high for five of nine films with much La or Zr, and only 0.4 to 0.6 of the four highest measured constants, those of Nb₂O₅, SrTa₂O₆, LaLuO₃ and a bismuth borate.", "electronic_dielectric_constant": 2.26, "static_dielectric_constant": 5.25, "mean_born_charges_e": {"Li": 1.01, "Na": 1.07, "O": -1.61, "Si": 3.08}}, "run_times": ["r²SCAN+rVV10 relaxation, perturbation theory with a field and Allen–Feldman sums in our DFT code (102 atoms): 497 s on 16 vCPUs (AMD EPYC)."]}